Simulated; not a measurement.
{"formula": "C21H14N4", "space_group": "P-1", "property": "band gap", "method": {"name": "HSE06, without phonons or spin–orbit coupling, but for the values that name the coupling", "program": "dft", "known_error": "In our tests on crystals of molecules or rare-gas atoms, HSE06's gap was 2 to 4.6 eV narrower than our G₀W₀'s and 3.8 narrower than one measured band gap, though 0.3 above one edge of absorption."}, "notes": ["Coordinates of k are in the reciprocal axes of the conventional cell."], "values": {"band_gap_eV": 4.28, "gap_type": "indirect", "valence_top_at": "zone-boundary point k = (0.5, 0, −0.5)", "conduction_bottom_at": "zone-boundary point k = (0.5, −0.5, 0)", "least_direct_gap_eV": 4.32, "least_direct_gap_at": "zone-boundary point k = (0.5, −0.5, 0)", "band_gap_with_spin_orbit_eV": 4.28}, "structure": {"cell": {"a": 7.531, "b": 9.318, "c": 12.299, "alpha": 92.13, "beta": 99.44, "gamma": 102.5}, "sites": [["C", "2i", 0.0087, 0.0007, 0.2337], ["C", "2i", 0.0599, 0.3455, 0.3161], ["C", "2i", 0.0567, 0.5619, 0.7384], ["C", "2i", 0.0977, 0.4491, 0.6754], ["C", "2i", 0.141, 0.5896, 0.8497], ["C", "2i", 0.143, 0.936, 0.4051], ["C", "2i", 0.1898, 0.2904, 0.2772], ["C", "2i", 0.1857, 0.0144, 0.3081], ["C", "2i", 0.2156, 0.364, 0.7226], ["C", "2i", 0.2167, 0.8097, 0.1742], ["C", "2i", 0.2446, 0.2122, 0.086], ["C", "2i", 0.2611, 0.5059, 0.8965], ["C", "2i", 0.2627, 0.3345, 0.1735], ["C", "2i", 0.2794, 0.1857, 0.3478], ["C", "2i", 0.2982, 0.3924, 0.8334], ["C", "2i", 0.3188, 0.9352, 0.251], ["C", "2i", 0.3221, 0.096, 0.0909], ["C", "2i", 0.4429, 0.0497, 0.1871], ["C", "2i", 0.4413, 0.8794, 0.336], ["C", "2i", 0.4416, 0.8352, 0.7263], ["C", "2i", 0.4838, 0.2192, 0.3519], ["H", "2i", 0.0337, 0.3165, 0.3978], ["H", "2i", 0.0342, 0.427, 0.5889], ["H", "2i", 0.1158, 0.6791, 0.8993], ["H", "2i", 0.1568, 0.2205, 0.0081], ["H", "2i", 0.1949, 0.4182, 0.1378], ["H", "2i", 0.2442, 0.2764, 0.6728], ["H", "2i", 0.25, 0.1994, 0.4308], ["H", "2i", 0.29, 0.0204, 0.0174], ["H", "2i", 0.3254, 0.5298, 0.9828], ["H", "2i", 0.2946, 0.8065, 0.726], ["H", "2i", 0.3908, 0.3261, 0.8703], ["H", "2i", 0.4097, 0.3872, 0.1984], ["H", "2i", 0.4331, 0.7026, 0.5821], ["H", "2i", 0.4663, 1.0114, 0.8455], ["N", "2i", 0.1111, 0.8749, 0.4819], ["N", "2i", 0.135, 0.0131, 0.8204], ["N", "2i", 0.1497, 0.7138, 0.1082], ["N", "2i", 0.4605, 0.1667, 0.5998]], "relaxed_in": "r²SCAN+rVV10", "starting_structure": "a measured one from the Crystallography Open Database"}, "ground_state": {"method": "r²SCAN+rVV10", "program": "dft", "energy_above_hull_meV_per_atom": 359, "band_gap_eV": 3.45, "magnetic_order": "none"}, "notes_on_the_results": {"notes": ["Spin–orbit coupling doesn't change the gap in r²SCAN on this structure, and so is taken not to change HSE06's.", "The remaining notes are on the crystal's structure and ground state.", "Its volume ends 5% smaller than in the measured structure from which it began. The calculation leaves out thermal and zero-point expansion."]}, "run_times": {"this_property": ["HSE06 single point with band energies (78 atoms, 8 k-points, bands at 4 k-points): 25 s on 32 vCPUs (AMD EPYC).", "r²SCAN single point, 2 runs (78 atoms): 12 s (12 k-points) and 38 s (60 k-points) on 16 vCPUs (Intel Xeon).", "r²SCAN single point with band energies, 2 runs (78 atoms, 12 k-points): 28 s (bands at 30 k-points) and 57 s (bands at 64 k-points) on 16 vCPUs (Intel Xeon).", "r²SCAN+SOC single point with band energies (78 atoms, 12 k-points, with a search for the band edges over many further k-points): 39 s on 16 vCPUs (Intel Xeon).", "Together these used 60 vCPU-minutes.", "Of these, the runs added for a study of the band edges with spin–orbit coupling (methods run: r²SCAN, r²SCAN+SOC) used 46 vCPU-minutes.", "A calculation may also rest on runs that weren't added for it."]}}